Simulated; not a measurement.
{"formula": "Rb2AgHg2Cl8", "space_group": "C2/m", "property": "relaxed structure and formation energy", "method": {"name": "r²SCAN+rVV10", "program": "dft"}, "notes": ["A learned potential took the relaxation's first steps, and DFT finished it. No distortion of lower symmetry was looked for, except any that an order of spins or orbitals brings, so the crystal may be unstable against one.", "The values with spin–orbit coupling rest on a further run, with no atom moved and the spins started along c. All the others leave it out.", "The hull is built from a list of measured and predicted phases of these elements, in the same method. Most of those were relaxed by a learned potential and then loosely by DFT, which in a few left the potential's cell as it was.", "In our tests the cohesive energies of 22 transition metals missed by 0.4 eV per atom on average, and a compound carries its elements' errors in proportion.", "A label such as Cl1 counts that element's sites, in the structure's order.", "The formation energy is relative to bcc Rb, fcc Ag, solid Hg and Cl₂ molecules.", "Our list of phases has no other structure of this formula, so none was compared.", "Its gap is called direct or indirect in the zone of the magnetic cell, which is twice as large as the crystal's primitive cell and folds its bands.", "Without a U, the gap in r²SCAN+rVV10 of a compound with moments on an open d shell can be several times too narrow.", "r²SCAN+rVV10 can choose the wrong magnetic order, or give one to a crystal that really has none."], "structure": {"cell": {"a": 11.448, "b": 6.808, "c": 9.508, "beta": 107.69}, "sites": [["Rb", "4i", 0.4017, 0, 0.1739], ["Ag", "2a", 0, 0, 0], ["Hg", "4i", 0.1381, 0, 0.399], ["Cl", "4i", 0.0766, 0, 0.698], ["Cl", "4i", 0.3508, 0, 0.5054], ["Cl", "8j", 0.1428, 0.2489, 0.1387]], "relaxed_in": "r²SCAN+rVV10", "before_relaxation": {"source": "a calculated one, made by putting other elements into a structure from the Materials Project or the Crystallography Open Database and relaxing it with the learned potential PET-OMat", "space_group": "C2/m", "cell": {"a": 11.831, "b": 7.115, "c": 10.321, "beta": 108.75}, "sites": [["Rb", "4i", 0.3993, 0, 0.1652], ["Ag", "2a", 0, 0, 0], ["Hg", "4i", 0.1396, 0, 0.3862], ["Cl", "4i", 0.0692, 0, 0.6957], ["Cl", "4i", 0.3469, 0, 0.4894], ["Cl", "8j", 0.1378, 0.2423, 0.1319]]}}, "values": {"formation_energy_eV_per_atom": -1.276, "energy_above_hull_meV_per_atom": 13, "cohesive_energy_eV_per_atom": 2.57, "band_gap_eV": 0.67, "gap_is_direct": false, "least_direct_gap_eV": 0.69, "density_g_per_cm3": 4.53, "volume_Å3_per_atom": 27.15, "magnetic_order": "antiferromagnetic", "kind_of_order_is_decided_in_this_method": true, "net_moment_μB_per_formula_unit": 0.0, "formation_energy_with_spin_orbit_eV_per_atom": -1.274, "band_gap_with_spin_orbit_eV": 0.67, "dimensions_of_bonding": 3, "is_polar": false, "nearest_neighbours_Å": {"Hg–Cl": 2.34, "Ag–Cl": 2.44, "Rb–Cl": 3.33}, "neighbours": {"Rb": "10 Cl at 3.33 to 3.60 Å", "Ag": "6 Cl (4 at 2.44 and 2 at 3.25 Å)", "Hg": "5 Cl (2 at 2.34 to 2.35 and 3 at 3.01 to 3.13 Å, the nearest two 178° apart) [2 more Cl at 3.52 Å]", "Cl1": "2 Hg at 2.35 and 3.13 Å, 1 Ag at 3.25 Å and 2 Rb at 3.60 Å", "Cl2": "1 Hg at 2.34 Å and 2 Rb at 3.38 and 3.47 Å", "Cl3": "1 Ag at 2.44 Å, 1 Hg at 3.01 Å and 3 Rb (1 at 3.33, 1 at 3.34 and 1 at 3.35 Å)"}, "shortest_distances_of_other_pairs_Å": {"Ag–Hg": 3.64}, "lowest_mixture_of_other_formulas": [{"formula": "RbAgCl3", "space_group": "Pm-3m", "share_of_atoms": 0.385, "formation_energy_eV_per_atom": -1.366, "structure_is_from": "the Materials Project"}, {"formula": "RbHg5Cl11", "space_group": "C2/m", "share_of_atoms": 0.327, "formation_energy_eV_per_atom": -1.037, "structure_is_from": "the Materials Project"}, {"formula": "RbHgCl3", "space_group": "Pnma", "share_of_atoms": 0.288, "formation_energy_eV_per_atom": -1.474, "structure_is_by_analogy": true}], "energy_above_that_mixture_meV_per_atom": 13}, "notes_on_the_results": {"notes": ["Through its 6 Cl, Ag shares faces with 2 Hg, and corners with 2 Hg. Through its 5 Cl, Hg shares a face with 1 Ag, an edge with 1 Hg, and a corner with 1 Ag. That count leaves out Rb."], "on_the_method": {"known_error": "On compounds with a large volume per atom in our tests, it missed measured formation enthalpies by 0.06 eV per atom and volumes by 1.7% on average. Its competing phases and elements may have used any of our builds. Put on one zero, their energies agreed within 0.13 meV per atom in nine of ten, but about one magnetic run in fifty ended in another state."}}, "run_times": {"relaxation_and_ground_state": ["r²SCAN+rVV10 single point, 4 runs (13 atoms): from 8 s (30 k-points, light settings) to 19 s (24 k-points, spin-polarised) on 4 vCPUs (Intel Xeon), summing to 52 s.", "r²SCAN+rVV10 single point, 16 runs (spin-polarised): from 6 s (13 atoms, 48 k-points, light settings) to 55 s (26 atoms, 72 k-points) on 16 vCPUs (Intel Xeon), summing to 4.0 min.", "r²SCAN+rVV10 relaxation, 2 runs (spin-polarised): 18 s (13 atoms, 63 k-points, 6 steps) and 60 s (26 atoms, 30 k-points, 5 steps) on 16 vCPUs (Intel Xeon).", "r²SCAN+rVV10 single point with band energies, 3 runs (26 atoms, spin-polarised): from 21 s (24 k-points, bands at 13 k-points) to 2.1 min (72 k-points, bands at 112 k-points) on 16 vCPUs (Intel Xeon), summing to 3.7 min.", "r²SCAN+rVV10+SOC single point with band energies (26 atoms, 24 k-points, bands at 13 k-points): 92 s on 16 vCPUs (Intel Xeon).", "Together these used 2.9 vCPU-hours."]}}